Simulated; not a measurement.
{"formula": "LiCo2O4", "space_group": "C2/c", "property": "band gap", "method": {"name": "HSE06, without phonons or spin–orbit coupling", "program": "dft", "known_error": "In our tests on 44 magnetic insulators of 3d metals, HSE06 missed the measured gap, mostly an edge of absorption, by 0.7 eV on average, and was usually too wide."}, "notes": ["Whether the gap is direct is judged in the zone of the magnetic cell, which is twice as large as the crystal's primitive cell and folds its bands.", "Excitations within a partly filled d shell can absorb light far below this gap.", "The remaining notes are on the crystal's structure and ground state.", "r²SCAN+U can choose the wrong magnetic order, or give one to a crystal that really has none.", "With a U, an order of the d orbitals can distort a crystal far more than it really does."], "structure": {"cell": {"a": 7.908, "b": 7.907, "c": 5.656, "beta": 134.32}, "sites": [["Li", "4e", 0, 0.3799, 0.25], ["Co", "4a", 0, 0, 0], ["Co", "4c", 0.25, 0.25, 0], ["O", "8f", 0.0002, 0.2408, 0.5297], ["O", "8f", 0.2238, 0.0156, 0.9671]], "relaxed_in": "r²SCAN+U (U = 2.3 eV on Co)", "starting_structure": "a calculated one from the Open Quantum Materials Database"}, "values": {"band_gap_eV": 2.57, "gap_type": "direct", "least_direct_gap_eV": 2.57, "sizes_of_the_largest_moments_within_atomic_spheres_μB": {"Co": 1.03}}, "ground_state": {"method": "r²SCAN+U", "program": "dft", "energy_above_hull_meV_per_atom": 7, "band_gap_eV": 1.5, "magnetic_order": "antiferromagnetic"}, "notes_on_the_results": {"notes": ["The remaining notes are on the crystal's structure and ground state.", "The crystal's relaxation began in space group Fd-3m with 14 atoms in the primitive cell, and didn't keep that symmetry."]}, "run_times": {"this_property": ["HSE06 single point with band energies (28 atoms, 36 k-points, bands at 10 k-points, spin-polarised): 2.8 min on 16 vCPUs (AMD EPYC)."]}}